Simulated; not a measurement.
{"formula": "AgMg2InSe4", "space_group": "Cm", "property": "point defect", "of": {"defect": "Ag on Mg's site", "site": ["Mg", "2a", 0.2277, 0, 0.5757]}, "method": {"name": "r²SCAN+rVV10 supercell at one k-point, searched from several starting structures in PBEsol, corrected for its size, and set against HSE06's band edges", "program": "VASP 6.6.1, with our DFT code for the band edges and the permittivity, and pydefect 0.10.1 for the correction", "known_error": "This sort of defect wasn't checked systematically, but donors' levels deeper than 0.1 eV were 0.4 eV from measured ones on average, and anion vacancies' 0.6 eV, and localised holes were up to 0.8 eV too deep; formation energies were 0.5 eV off for Schottky and Frenkel pairs, nearly all in halides, and a like calculation of neutral oxygen vacancies was 0.8 eV off."}, "notes": ["Charges from +1 to −3 were calculated, in a supercell of 48 atoms whose images lie 10.1 Å apart. There, at one mean-value k-point, away from Γ, VASP relaxed 16 defect structures with PBEsol, and then, with r²SCAN+rVV10, the best at each charge that the defect held. A relaxation stops, often at its first step in the second functional, once it is predicted to gain under 4 meV more in the first or 8 meV in the second, and that gain is counted. One that runs out of steps may have up to 50 meV left. The size correction (after Kumagai and Oba) uses a static permittivity of 8.3 to 9.8 by axis. Of two sites it is on the one that is lowest at a charge of −1, by 0.10 eV in PBEsol. Its other charges were started only there, and on another site its levels may differ.", "Where Ag has a partly filled d or f shell, its levels are less sure, since r²SCAN misplaces such a shell.", "Only the nearest neighbours are listed, so longer bonds may be left out.", "The remaining notes are on the crystal's structure and ground state.", "r²SCAN+rVV10 puts Cu's and Ag's filled d levels too high, so such a compound's gap is typically 0.6 to 1.1 eV too narrow, and can close."], "caution": "Some of these results are doubtful; see the notes after them.", "values": {"host_band_gap_eV": 1.16, "stable_charges": [0, -1], "further_charges_may_be_stable": true, "transition_levels": [{"charges": "0/-1", "above_valence_band_eV": 0.39, "below_conduction_band_eV": 0.77}], "formation_energy_with_fermi_level_at_valence_band_top_eV": {"0": 0.53, "-1": 0.92}, "formation_energy_with_fermi_level_in_mid_gap_eV": 0.34, "growth_for_these_energies": {"favours_the_defect": "most", "chemical_potentials_from_elements_at_0_K_eV": {"Ag": -0.15, "Mg": -2.88}, "in_equilibrium_with": ["the phases into which the crystal would decompose, in its place", "solid MgSe from the Materials Project", "solid Ag₂Se from the Materials Project", "solid MgSe₂ from the Materials Project"]}, "opposite_growth": {"chemical_potentials_from_elements_at_0_K_eV": {"Ag": 0.0, "Mg": -2.41}, "in_equilibrium_with": ["the phases into which the crystal would decompose, in its place", "elemental Ag", "solid AgInSe₂ from the Materials Project", "solid MgIn₂Se₄ from the Materials Project"], "adds_to_formation_energy_eV": 0.32}, "unpaired_electrons": {"0": 1, "-1": 0}}, "structure": {"cell": {"a": 15.444, "b": 4.238, "c": 7.34, "beta": 117.11}, "sites": [["Ag", "2a", 0, 0, 0], ["Mg", "2a", 0.2277, 0, 0.5757], ["Mg", "2a", 0.7388, 0, 0.0929], ["In", "2a", 0.4761, 0, 0.52], ["Se", "2a", 0.1876, 0, 0.2022], ["Se", "2a", 0.413, 0, 0.7843], ["Se", "2a", 0.6687, 0, 0.6945], ["Se", "2a", 0.9296, 0, 0.2799]], "relaxed_in": "r²SCAN+rVV10", "starting_structure": "a calculated one, made by putting other elements into a structure from the Materials Project or the Crystallography Open Database and relaxing it with the learned potential PET-OMat"}, "ground_state": {"method": "r²SCAN+rVV10", "program": "our DFT code", "energy_above_hull_meV_per_atom": 36, "magnetic_order": "none"}, "notes_on_the_results": {"notes": ["Aligned by the mean electrostatic potential, HSE06's valence-band top lies 0.41 eV below r²SCAN+rVV10's, and its conduction-band bottom 0.19 eV above r²SCAN+rVV10's, whose gap is 0.57 eV with the supercell's settings. Unless it is said below, a deep level stays put while those edges move, so its depth changes by that edge's shift.", "At the level (0/−1) the hole is localised on and around one Se (one with 3 Ag and 1 In neighbours), though it is at the point of spreading. Its energy is taken from the orbital that it empties, in the distorted cell with that orbital filled, since r²SCAN would spread it out, and moves with the valence-band top from r²SCAN to HSE06. In our tests holes that spread this far over their neighbours came out 0.2 to 0.3 eV too deep in a cell of the usual size. It isn't known whether the defect can turn positive, since no starting structure put a second hole into the first one's distortion.", "At a charge of −1, it has 4 Se at 2.60 to 2.68 Å, where Mg had 4 Se at 2.52 to 2.61 Å. At a charge of 0 the defect has the localised hole. 27% of its orbital is on one Se, with 36% in all on three Ag and 25% in all on two more Se, up to 6.5 Å away. The first Se's bond to In, of 2.50 Å, lengthens by 0.10 Å, and its 3 bonds to Ag, of 2.59 to 2.62 Å, lengthen by between 0.17 and 0.26 Å.", "These energies put the crystal 36 meV per atom above its competing phases of other formulas, so it is taken as level with them, which narrows the chemical potentials' range or fixes them.", "The following capture's numbers are only for information, and aren't settled, since the carrier is loosely trapped, and in GaN such a one's emission came out 0.8 eV too low. At a charge of 0 the defect can capture an electron from the conduction-band bottom, which frees 0.77 eV. The atoms then move, by 3.9 amu^½ Å in mass-weighted distance, and give 0.38 eV to phonons, so the emission peaks at 0.39 eV. Of that relaxation, 0.10 eV is the correction for the cell's size, mostly for the ions' polarisation beyond it. The motion and its forces are only those within the cell. By the forces that set off that motion, the phonons' mean energy is 18 meV, and so the Huang–Rhys factor is 22. That makes the band 0.19 eV wide at half its height in the cold, and 0.34 eV at 300 K. The two states' parabolas cross 0.10 eV up, which is the classical barrier to capture without light. Any error in HSE06's gap passes into these energies.", "With the Fermi level less than 0.24 eV below the conduction-band bottom its energy is below zero, so it would form until it had pushed the Fermi level back."]}, "run_times": {"this_property": ["Our DFT code, r²SCAN single point, 2 runs (8 atoms): 10 s (48 k-points) and 22 s (200 k-points) on 4 vCPUs (AMD EPYC).", "Our DFT code, r²SCAN single point with band energies (8 atoms, 120 k-points, bands at 146 k-points): 12 s on 16 vCPUs (AMD EPYC).", "Our DFT code, r²SCAN single point with band energies (8 atoms, 120 k-points, bands at 21 k-points): 20 s on 4 vCPUs (AMD EPYC).", "Our DFT code, HSE06 single point with band energies (8 atoms, 80 k-points, bands at 1 k-point): 86 s on 16 vCPUs (AMD EPYC).", "Our DFT code, r²SCAN single point with band energies (8 atoms, 108 k-points, bands at 4 k-points): 17 s on 4 vCPUs (AMD EPYC).", "Our DFT code, r²SCAN DFPT Γ-point phonons, permittivity and Born charges with their ground state (8 atoms, 200 k-points, further k-points of its own for the field's response): 2.0 min on 16 vCPUs (AMD EPYC).", "pydefect, finite-size charge corrections, 20 runs: 1 to 3 s each on 4 vCPUs (AMD EPYC), summing to 44 s.", "Its runs, timed or not, include those on the perfect crystal, and any on an element, but not those behind its hull of competing phases."]}}